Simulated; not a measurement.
{"material": "amorphous Sc₀.₈La₀.₂O₁.₀₉N₀.₂₇ on GaN", "family": "amorphous insulators on GaN and silicon carbide", "design": {"channel": "GaN", "host": "Sc", "guest": "La", "share": 0.2, "nitrogen": 0.2}, "what": "one periodic stack of amorphous Sc₀.₈La₀.₂O₁.₀₉N₀.₂₇ and GaN(0001), with two interfaces", "formula": "Ga120La9Sc37H18N134O57", "method": "Quenched from the melt with the learned potential PET-MAD, and partly relaxed in r²SCAN with the channel's inner planes held. The barriers use this stack's line-up, HSE06 edges for the channel, and dielectric-dependent PBE0 edges for the vibrating glass. The channel is two mirrored halves, whose backs are capped with hydrogen and face each other across a gap.", "check_against_measurements": {"summary": "Barriers for holes were compared with 18 photoemission values from three groups, mostly of simple oxides on GaN. A change of insulator within one group's values was 0.63 eV off, against 1.03 eV for predicting no change, but among the metal oxides alone it was hardly better than predicting no change. Barriers for electrons failed the same check (1.6 eV off, no better than no change), and oxynitrides, the interface's own dipole and the other properties are unchecked.", "properties": {"barrier for holes": {"bar": "missed, with an error in a change of 0.63 eV, where 0.5 was allowed and predicting no change gives 1.03", "least_change_taken_as_resolved": "0.65 eV"}}, "failed": {"barrier for electrons": "an error in a change of 1.63 eV, against a bar of 0.50 and 1.60 for predicting no change"}}, "known_limit": "Against 12 measured cases on GaN and SiC, ten of this method's conduction edges were within about 0.8 eV, as often high as low. MgO's was about 3 eV too low, and that of an oxide of Al and Ti 1.5 eV too high. So a change in the barrier for electrons between insulators was no better than predicting none.", "caveats": ["By our own rule, a cell is partly crystallised if its cations' strongest Bragg peak is over half a perfect crystal's. Glassy ones have 0.15 to 0.4 of it, and some lie between.", "The hybrid's gaps of these glasses can miss those of real films by about 2 eV either way. Silica's is 9.9 eV against a measured 8.9 (Afanas'ev and Stesmans, 2000), and MgO's barriers on GaN are 2.3 eV for holes and 0.1 for electrons, against a measured 1.2 and 2.8 (Supardan and colleagues, 2019)."], "quench_ps": 13.8, "partly_crystallised": false, "strongest_bragg_peak_of_the_cations": 0.353, "barriers_ev": {"electrons": 1.063, "holes": -0.03}, "r2scan_gap_at_one_k_point_ev": 0.579, "largest_force_left_ev_angstrom": 0.169, "structure_from_learned_potential": {"lattice_angstrom": [[9.567, 5.524, 0.0], [-9.567, 5.524, 0.0], [0.0, 0.0, 47.321]], "sites_fractional": [["Ga", 0.0016, 0.5095, 0.5959], ["Ga", 0.1668, 0.8227, 0.5945], ["Ga", 0.9985, 0.0065, 0.5934], ["Ga", 0.1595, 0.3334, 0.5957], ["Ga", 0.3256, 0.6608, 0.5944], ["Ga", 0.3246, 0.1597, 0.5943], ["Ga", 0.4941, 0.4956, 0.5848], ["Ga", 0.6697, 0.8373, 0.589], ["Ga", 0.4953, 0.9991, 0.5907], ["Ga", 0.6661, 0.3343, 0.5927], ["Ga", 0.8324, 0.6643, 0.5849], ["Ga", 0.8298, 0.1692, 0.592], ["N", 0.1663, 0.6621, 0.5783], ["N", 0.3249, 0.9949, 0.5798], ["N", 0.1651, 0.1695, 0.5804], ["N", 0.3284, 0.4976, 0.5801], ["N", 0.495, 0.8287, 0.5799], ["N", 0.4954, 0.3282, 0.5801], ["N", 0.6639, 0.6639, 0.5787], ["N", 0.8354, 0.0049, 0.578], ["N", 0.6625, 0.1678, 0.579], ["N", 0.8309, 0.4972, 0.5789], ["N", 0.9995, 0.835, 0.5815], ["N", 0.997, 0.3393, 0.581], ["Ga", 0.1663, 0.6658, 0.5378], ["Ga", 0.3316, 0.9991, 0.538], ["Ga", 0.167, 0.168, 0.5385], ["Ga", 0.3295, 0.4997, 0.5374], ["Ga", 0.4977, 0.8322, 0.5377], ["Ga", 0.4993, 0.3301, 0.5372], ["Ga", 0.6664, 0.6675, 0.5355], ["Ga", 0.835, 0.0021, 0.537], ["Ga", 0.6666, 0.1665, 0.5375], ["Ga", 0.834, 0.4973, 0.5369], ["Ga", 0.0031, 0.8364, 0.5375], ["Ga", 0.0002, 0.335, 0.5388], ["N", 0.0, 0.5, 0.5245], ["N", 0.1667, 0.8333, 0.5245], ["N", 0.0, 0.0, 0.5245], ["N", 0.1667, 0.3333, 0.5245], ["N", 0.3333, 0.6667, 0.5245], ["N", 0.3333, 0.1667, 0.5245], ["N", 0.5, 0.5, 0.5245], ["N", 0.6667, 0.8333, 0.5245], ["N", 0.5, 0.0, 0.5245], ["N", 0.6667, 0.3333, 0.5245], ["N", 0.8333, 0.6667, 0.5245], ["N", 0.8333, 0.1667, 0.5245], ["Ga", 0.0, 0.5, 0.4832], ["Ga", 0.1667, 0.8333, 0.4832], ["Ga", 0.0, 0.0, 0.4832], ["Ga", 0.1667, 0.3333, 0.4832], ["Ga", 0.3333, 0.6667, 0.4832], ["Ga", 0.3333, 0.1667, 0.4832], ["Ga", 0.5, 0.5, 0.4832], ["Ga", 0.6667, 0.8333, 0.4832], ["Ga", 0.5, 0.0, 0.4832], ["Ga", 0.6667, 0.3333, 0.4832], ["Ga", 0.8333, 0.6667, 0.4832], ["Ga", 0.8333, 0.1667, 0.4832], ["N", 0.1667, 0.6667, 0.4696], ["N", 0.3333, 1.0, 0.4696], ["N", 0.1667, 0.1667, 0.4696], ["N", 0.3333, 0.5, 0.4696], ["N", 0.5, 0.8333, 0.4696], ["N", 0.5, 0.3333, 0.4696], ["N", 0.6667, 0.6667, 0.4696], ["N", 0.8333, 1.0, 0.4696], ["N", 0.6667, 0.1667, 0.4696], ["N", 0.8333, 0.5, 0.4696], ["N", 0.0, 0.8333, 0.4696], ["N", 1.0, 0.3333, 0.4696], ["Ga", 0.1667, 0.6667, 0.4283], ["Ga", 0.3333, 1.0, 0.4283], ["Ga", 0.1667, 0.1667, 0.4283], ["Ga", 0.3333, 0.5, 0.4283], ["Ga", 0.5, 0.8333, 0.4283], ["Ga", 0.5, 0.3333, 0.4283], ["Ga", 0.6667, 0.6667, 0.4283], ["Ga", 0.8333, 1.0, 0.4283], ["Ga", 0.6667, 0.1667, 0.4283], ["Ga", 0.8333, 0.5, 0.4283], ["Ga", 0.0, 0.8333, 0.4283], ["Ga", 1.0, 0.3333, 0.4283], ["N", 0.0, 0.5, 0.4147], ["N", 0.1667, 0.8333, 0.4147], ["N", 0.0, 0.0, 0.4147], ["N", 0.1667, 0.3333, 0.4147], ["N", 0.3333, 0.6667, 0.4147], ["N", 0.3333, 0.1667, 0.4147], ["N", 0.5, 0.5, 0.4147], ["N", 0.6667, 0.8333, 0.4147], ["N", 0.5, 0.0, 0.4147], ["N", 0.6667, 0.3333, 0.4147], ["N", 0.8333, 0.6667, 0.4147], ["N", 0.8333, 0.1667, 0.4147], ["Ga", 0.0, 0.5, 0.3734], ["Ga", 0.1667, 0.8333, 0.3734], ["Ga", 0.0, 0.0, 0.3734], ["Ga", 0.1667, 0.3333, 0.3734], ["Ga", 0.3333, 0.6667, 0.3734], ["Ga", 0.3333, 0.1667, 0.3734], ["Ga", 0.5, 0.5, 0.3734], ["Ga", 0.6667, 0.8333, 0.3734], ["Ga", 0.5, 0.0, 0.3734], ["Ga", 0.6667, 0.3333, 0.3734], ["Ga", 0.8333, 0.6667, 0.3734], ["Ga", 0.8333, 0.1667, 0.3734], ["N", 0.1667, 0.6667, 0.3599], ["N", 0.3333, 1.0, 0.3599], ["N", 0.1667, 0.1667, 0.3599], ["N", 0.3333, 0.5, 0.3599], ["N", 0.5, 0.8333, 0.3599], ["N", 0.5, 0.3333, 0.3599], ["N", 0.6667, 0.6667, 0.3599], ["N", 0.8333, 1.0, 0.3599], ["N", 0.6667, 0.1667, 0.3599], ["N", 0.8333, 0.5, 0.3599], ["N", 0.0, 0.8333, 0.3599], ["N", 1.0, 0.3333, 0.3599], ["H", 0.3333, 1.0, 0.3383], ["H", 0.1667, 0.1667, 0.3383], ["H", 0.3333, 0.5, 0.3383], ["H", 0.5, 0.8333, 0.3383], ["H", 0.6667, 0.6667, 0.3383], ["H", 0.6667, 0.1667, 0.3383], ["H", 0.8333, 0.5, 0.3383], ["H", 0.0, 0.8333, 0.3383], ["H", 1.0, 0.3333, 0.3383], ["Ga", 0.0067, 0.5061, 0.0007], ["Ga", 0.1683, 0.8347, 0.9983], ["Ga", 0.0047, 0.0013, 0.0019], ["Ga", 0.1686, 0.3338, 0.0085], ["Ga", 0.3352, 0.669, 0.9974], ["Ga", 0.3411, 0.171, 0.0001], ["Ga", 0.5017, 0.5002, 0.0001], ["Ga", 0.667, 0.8351, 0.001], ["Ga", 0.5088, 0.0089, 0.0005], ["Ga", 0.6737, 0.3384, 0.0005], ["Ga", 0.834, 0.6721, 0.0004], ["Ga", 0.8349, 0.1671, 0.9991], ["N", 0.1727, 0.6707, 0.0135], ["N", 0.3375, 0.0035, 0.0135], ["N", 0.1729, 0.1689, 0.0147], ["N", 0.3358, 0.5035, 0.0129], ["N", 0.5, 0.8351, 0.0131], ["N", 0.5056, 0.3372, 0.0137], ["N", 0.6647, 0.667, 0.0141], ["N", 0.8363, 0.0016, 0.0139], ["N", 0.6739, 0.1731, 0.0143], ["N", 0.8386, 0.5056, 0.0133], ["N", 0.0027, 0.8343, 0.0141], ["N", 0.0017, 0.3347, 0.0142], ["Ga", 0.1682, 0.6681, 0.0545], ["Ga", 0.3336, 0.9997, 0.0546], ["Ga", 0.1676, 0.1649, 0.0563], ["Ga", 0.3361, 0.5035, 0.0555], ["Ga", 0.4997, 0.8336, 0.0545], ["Ga", 0.5008, 0.3336, 0.055], ["Ga", 0.667, 0.667, 0.0551], ["Ga", 0.8333, 0.0002, 0.055], ["Ga", 0.6672, 0.1672, 0.0552], ["Ga", 0.8339, 0.5009, 0.0548], ["Ga", 0.0007, 0.8327, 0.055], ["Ga", 0.9978, 0.3332, 0.0559], ["N", 0.0, 0.5, 0.0684], ["N", 0.1667, 0.8333, 0.0684], ["N", 0.0, 0.0, 0.0684], ["N", 0.1667, 0.3333, 0.0684], ["N", 0.3333, 0.6667, 0.0684], ["N", 0.3333, 0.1667, 0.0684], ["N", 0.5, 0.5, 0.0684], ["N", 0.6667, 0.8333, 0.0684], ["N", 0.5, 0.0, 0.0684], ["N", 0.6667, 0.3333, 0.0684], ["N", 0.8333, 0.6667, 0.0684], ["N", 0.8333, 0.1667, 0.0684], ["Ga", 0.0, 0.5, 0.1098], ["Ga", 0.1667, 0.8333, 0.1098], ["Ga", 0.0, 0.0, 0.1098], ["Ga", 0.1667, 0.3333, 0.1098], ["Ga", 0.3333, 0.6667, 0.1098], ["Ga", 0.3333, 0.1667, 0.1098], ["Ga", 0.5, 0.5, 0.1098], ["Ga", 0.6667, 0.8333, 0.1098], ["Ga", 0.5, 0.0, 0.1098], ["Ga", 0.6667, 0.3333, 0.1098], ["Ga", 0.8333, 0.6667, 0.1098], ["Ga", 0.8333, 0.1667, 0.1098], ["N", 0.1667, 0.6667, 0.1233], ["N", 0.3333, 1.0, 0.1233], ["N", 0.1667, 0.1667, 0.1233], ["N", 0.3333, 0.5, 0.1233], ["N", 0.5, 0.8333, 0.1233], ["N", 0.5, 0.3333, 0.1233], ["N", 0.6667, 0.6667, 0.1233], ["N", 0.8333, 1.0, 0.1233], ["N", 0.6667, 0.1667, 0.1233], ["N", 0.8333, 0.5, 0.1233], ["N", 0.0, 0.8333, 0.1233], ["N", 1.0, 0.3333, 0.1233], ["Ga", 0.1667, 0.6667, 0.1647], ["Ga", 0.3333, 1.0, 0.1647], ["Ga", 0.1667, 0.1667, 0.1647], ["Ga", 0.3333, 0.5, 0.1647], ["Ga", 0.5, 0.8333, 0.1647], ["Ga", 0.5, 0.3333, 0.1647], ["Ga", 0.6667, 0.6667, 0.1647], ["Ga", 0.8333, 1.0, 0.1647], ["Ga", 0.6667, 0.1667, 0.1647], ["Ga", 0.8333, 0.5, 0.1647], ["Ga", 0.0, 0.8333, 0.1647], ["Ga", 1.0, 0.3333, 0.1647], ["N", 0.0, 0.5, 0.1782], ["N", 0.1667, 0.8333, 0.1782], ["N", 0.0, 0.0, 0.1782], ["N", 0.1667, 0.3333, 0.1782], ["N", 0.3333, 0.6667, 0.1782], ["N", 0.3333, 0.1667, 0.1782], ["N", 0.5, 0.5, 0.1782], ["N", 0.6667, 0.8333, 0.1782], ["N", 0.5, 0.0, 0.1782], ["N", 0.6667, 0.3333, 0.1782], ["N", 0.8333, 0.6667, 0.1782], ["N", 0.8333, 0.1667, 0.1782], ["Ga", 0.0, 0.5, 0.2195], ["Ga", 0.1667, 0.8333, 0.2195], ["Ga", 0.0, 0.0, 0.2195], ["Ga", 0.1667, 0.3333, 0.2195], ["Ga", 0.3333, 0.6667, 0.2195], ["Ga", 0.3333, 0.1667, 0.2195], ["Ga", 0.5, 0.5, 0.2195], ["Ga", 0.6667, 0.8333, 0.2195], ["Ga", 0.5, 0.0, 0.2195], ["Ga", 0.6667, 0.3333, 0.2195], ["Ga", 0.8333, 0.6667, 0.2195], ["Ga", 0.8333, 0.1667, 0.2195], ["N", 0.1667, 0.6667, 0.2331], ["N", 0.3333, 1.0, 0.2331], ["N", 0.1667, 0.1667, 0.2331], ["N", 0.3333, 0.5, 0.2331], ["N", 0.5, 0.8333, 0.2331], ["N", 0.5, 0.3333, 0.2331], ["N", 0.6667, 0.6667, 0.2331], ["N", 0.8333, 1.0, 0.2331], ["N", 0.6667, 0.1667, 0.2331], ["N", 0.8333, 0.5, 0.2331], ["N", 0.0, 0.8333, 0.2331], ["N", 1.0, 0.3333, 0.2331], ["H", 0.3333, 1.0, 0.2546], ["H", 0.1667, 0.1667, 0.2546], ["H", 0.3333, 0.5, 0.2546], ["H", 0.5, 0.8333, 0.2546], ["H", 0.6667, 0.6667, 0.2546], ["H", 0.6667, 0.1667, 0.2546], ["H", 0.8333, 0.5, 0.2546], ["H", 0.0, 0.8333, 0.2546], ["H", 1.0, 0.3333, 0.2546], ["O", 0.5883, 0.7103, 0.9013], ["Sc", 0.8252, 0.0149, 0.6513], ["Sc", 0.014, 0.9527, 0.883], ["Sc", 0.725, 0.6419, 0.8786], ["Sc", 0.3284, 0.4772, 0.7961], ["O", 0.1016, 0.0054, 0.6957], ["O", 0.7513, 0.3827, 0.8063], ["O", 0.7441, 0.8312, 0.8499], ["Sc", 0.9873, 0.096, 0.7184], ["O", 0.7762, 0.655, 0.7299], ["O", 0.1575, 0.3404, 0.6342], ["Sc", 0.5849, 0.2655, 0.7114], ["O", 0.6637, 0.5179, 0.9147], ["O", 0.0257, 0.0231, 0.9632], ["Sc", 0.6886, 0.9061, 0.8829], ["La", 0.2794, 0.2, 0.7629], ["Sc", 0.0136, 0.3871, 0.8795], ["N", 0.1251, 0.7456, 0.6325], ["O", 0.9537, 0.1581, 0.6809], ["Sc", 0.6342, 0.6893, 0.8204], ["O", 0.1471, 0.3857, 0.9094], ["O", 0.1494, 0.9948, 0.794], ["O", 0.6763, 0.3424, 0.9607], ["O", 0.9227, 0.2523, 0.8463], ["N", 0.8727, 0.3512, 0.9121], ["Sc", 0.9266, 0.6097, 0.7208], ["O", 0.3393, 0.8423, 0.689], ["O", 0.3455, 0.6777, 0.9577], ["O", 0.3762, 0.0777, 0.7321], ["O", 0.9133, 0.2215, 0.7432], ["N", 0.0131, 0.5902, 0.6342], ["Sc", 0.1069, 0.4133, 0.7334], ["O", 0.9682, 0.4934, 0.7503], ["Sc", 0.8182, 0.3045, 0.768], ["O", 0.6237, 0.7849, 0.7807], ["N", 0.2504, 0.5583, 0.7653], ["O", 0.1, 0.4875, 0.6942], ["O", 0.8182, 0.1633, 0.6312], ["Sc", 0.6447, 0.6607, 0.9413], ["Sc", 0.5391, 0.9613, 0.7014], ["Sc", 0.6911, 0.1955, 0.9362], ["O", 0.3503, 0.8401, 0.7803], ["Sc", 0.1873, 0.6645, 0.666], ["La", 0.331, 0.6075, 0.9063], ["La", 0.8996, 0.5737, 0.9306], ["N", 0.0825, 0.7886, 0.7446], ["N", 0.8433, 0.1693, 0.9597], ["O", 0.4682, 0.1922, 0.8494], ["Sc", 0.6854, 0.75, 0.7032], ["O", 0.3463, 0.1896, 0.9611], ["N", 0.6716, 0.541, 0.8406], ["Sc", 0.5171, 0.3361, 0.9385], ["Sc", 0.2717, 0.0546, 0.8289], ["O", 0.3323, 0.6616, 0.6348], ["O", 0.5952, 0.0212, 0.8734], ["Sc", 0.508, 0.8317, 0.6428], ["N", 0.6158, 0.1494, 0.6845], ["N", 0.2063, 0.9926, 0.9006], ["O", 0.3277, 0.1514, 0.6338], ["O", 0.7418, 0.6752, 0.6689], ["Sc", 0.8514, 0.9981, 0.9457], ["Sc", 0.4192, 0.0557, 0.8846], ["La", 0.9884, 0.115, 0.817], ["Sc", 0.1548, 0.7872, 0.8853], ["N", 0.1779, 0.8455, 0.9589], ["O", 0.8102, 0.6996, 0.7927], ["O", 0.4916, 0.3239, 0.6799], ["O", 0.4967, 0.4943, 0.9606], ["O", 0.6812, 0.8469, 0.6274], ["N", 0.4929, 0.4523, 0.7842], ["Sc", 0.8557, 0.5843, 0.8194], ["Sc", 0.14, 0.6724, 0.7692], ["O", 0.797, 0.9286, 0.7225], ["O", 0.5287, 0.1929, 0.9142], ["O", 0.1775, 0.2734, 0.7264], ["O", 0.9531, 0.0171, 0.7675], ["O", 0.1072, 0.0597, 0.8476], ["Sc", 0.6732, 0.4746, 0.6644], ["Sc", 0.7584, 0.9928, 0.7604], ["O", 0.3516, 0.8352, 0.9051], ["O", 0.677, 0.8344, 0.9619], ["O", 0.4243, 0.6191, 0.8273], ["O", 0.7767, 0.4403, 0.6949], ["La", 0.274, 0.7117, 0.83], ["N", 0.1575, 0.5997, 0.8727], ["Sc", 0.4722, 0.047, 0.7655], ["O", 0.6258, 0.8736, 0.6782], ["La", 0.2109, 0.2293, 0.6651], ["O", 0.7501, 0.1167, 0.7928], ["O", 0.5633, 0.9485, 0.7434], ["O", 0.4301, 0.1553, 0.7951], ["La", 0.9792, 0.8109, 0.6541], ["O", 0.0593, 0.6597, 0.8075], ["Sc", 0.6403, 0.6191, 0.7605], ["Sc", 0.3594, 0.8602, 0.9462], ["Sc", 0.5071, 0.163, 0.6501], ["O", 0.6402, 0.2423, 0.7509], ["O", 0.6664, 0.3435, 0.6326], ["Sc", 0.9872, 0.8545, 0.7724], ["O", 0.0566, 0.724, 0.6891], ["N", 0.9382, 0.7293, 0.8858], ["O", 0.2776, 0.9015, 0.8507], ["O", 0.1972, 0.2778, 0.8011], ["La", 0.6922, 0.1762, 0.8375], ["Sc", 0.0049, 0.3412, 0.9406], ["Sc", 0.1851, 0.0176, 0.9425], ["O", 0.5287, 0.6594, 0.7303], ["La", 0.8987, 0.3384, 0.6663], ["O", 0.4901, 0.9936, 0.6302], ["Sc", 0.5521, 0.3567, 0.8155], ["Sc", 0.4459, 0.7426, 0.758], ["N", 0.8703, 0.9926, 0.9038], ["Sc", 0.2006, 0.9037, 0.7112], ["O", 0.0197, 0.5006, 0.9623], ["O", 0.53, 0.0254, 0.9616], ["O", 0.9923, 0.013, 0.6334], ["O", 0.8133, 0.6738, 0.9618]]}, "structure_after_r2scan": {"lattice_angstrom": [[9.567, 5.524, 0.0], [-9.567, 5.524, 0.0], [0.0, 0.0, 47.321]], "sites_fractional": [["Ga", 0.9997, 0.5064, 0.5947], ["Ga", 0.1605, 0.8178, 0.5936], ["Ga", 0.9971, 0.9994, 0.5929], ["Ga", 0.164, 0.3327, 0.595], ["Ga", 0.3283, 0.6598, 0.5937], ["Ga", 0.3256, 0.1588, 0.5944], ["Ga", 0.5048, 0.5002, 0.5911], ["Ga", 0.6662, 0.8342, 0.589], ["Ga", 0.4952, 0.9976, 0.5903], ["Ga", 0.6678, 0.3327, 0.593], ["Ga", 0.8131, 0.6508, 0.5966], ["Ga", 0.8309, 0.1678, 0.5914], ["N", 0.1669, 0.66, 0.5779], ["N", 0.3236, 0.9922, 0.5798], ["N", 0.1645, 0.166, 0.5802], ["N", 0.334, 0.4967, 0.5804], ["N", 0.4934, 0.829, 0.5788], ["N", 0.4962, 0.3269, 0.5804], ["N", 0.6636, 0.6675, 0.5771], ["N", 0.8348, 0.0033, 0.5781], ["N", 0.6629, 0.1655, 0.5786], ["N", 0.8303, 0.4968, 0.5792], ["N", 0.9933, 0.8271, 0.5816], ["N", 0.9996, 0.3374, 0.5805], ["Ga", 0.1667, 0.6657, 0.5377], ["Ga", 0.3308, 0.9987, 0.5384], ["Ga", 0.1665, 0.1669, 0.5387], ["Ga", 0.3332, 0.4998, 0.5385], ["Ga", 0.4982, 0.832, 0.5377], ["Ga", 0.4995, 0.332, 0.5383], ["Ga", 0.6673, 0.6668, 0.5369], ["Ga", 0.8345, 0.0011, 0.5374], ["Ga", 0.6666, 0.1672, 0.5377], ["Ga", 0.8336, 0.5003, 0.5384], ["Ga", 0.9983, 0.8317, 0.5394], ["Ga", 0.0008, 0.3353, 0.5389], ["N", 0.0, 0.5, 0.5245], ["N", 0.1667, 0.8333, 0.5245], ["N", 0.0, 0.0, 0.5245], ["N", 0.1667, 0.3333, 0.5245], ["N", 0.3333, 0.6667, 0.5245], ["N", 0.3333, 0.1667, 0.5245], ["N", 0.5, 0.5, 0.5245], ["N", 0.6667, 0.8333, 0.5245], ["N", 0.5, 0.0, 0.5245], ["N", 0.6667, 0.3333, 0.5245], ["N", 0.8333, 0.6667, 0.5245], ["N", 0.8333, 0.1667, 0.5245], ["Ga", 0.0, 0.5, 0.4832], ["Ga", 0.1667, 0.8333, 0.4832], ["Ga", 0.0, 0.0, 0.4832], ["Ga", 0.1667, 0.3333, 0.4832], ["Ga", 0.3333, 0.6667, 0.4832], ["Ga", 0.3333, 0.1667, 0.4832], ["Ga", 0.5, 0.5, 0.4832], ["Ga", 0.6667, 0.8333, 0.4832], ["Ga", 0.5, 0.0, 0.4832], ["Ga", 0.6667, 0.3333, 0.4832], ["Ga", 0.8333, 0.6667, 0.4832], ["Ga", 0.8333, 0.1667, 0.4832], ["N", 0.1667, 0.6667, 0.4696], ["N", 0.3333, 1.0, 0.4696], ["N", 0.1667, 0.1667, 0.4696], ["N", 0.3333, 0.5, 0.4696], ["N", 0.5, 0.8333, 0.4696], ["N", 0.5, 0.3333, 0.4696], ["N", 0.6667, 0.6667, 0.4696], ["N", 0.8333, 1.0, 0.4696], ["N", 0.6667, 0.1667, 0.4696], ["N", 0.8333, 0.5, 0.4696], ["N", 0.0, 0.8333, 0.4696], ["N", 1.0, 0.3333, 0.4696], ["Ga", 0.1667, 0.6667, 0.4283], ["Ga", 0.3333, 1.0, 0.4283], ["Ga", 0.1667, 0.1667, 0.4283], ["Ga", 0.3333, 0.5, 0.4283], ["Ga", 0.5, 0.8333, 0.4283], ["Ga", 0.5, 0.3333, 0.4283], ["Ga", 0.6667, 0.6667, 0.4283], ["Ga", 0.8333, 1.0, 0.4283], ["Ga", 0.6667, 0.1667, 0.4283], ["Ga", 0.8333, 0.5, 0.4283], ["Ga", 0.0, 0.8333, 0.4283], ["Ga", 1.0, 0.3333, 0.4283], ["N", 0.0, 0.5, 0.4147], ["N", 0.1667, 0.8333, 0.4147], ["N", 0.0, 0.0, 0.4147], ["N", 0.1667, 0.3333, 0.4147], ["N", 0.3333, 0.6667, 0.4147], ["N", 0.3333, 0.1667, 0.4147], ["N", 0.5, 0.5, 0.4147], ["N", 0.6667, 0.8333, 0.4147], ["N", 0.5, 0.0, 0.4147], ["N", 0.6667, 0.3333, 0.4147], ["N", 0.8333, 0.6667, 0.4147], ["N", 0.8333, 0.1667, 0.4147], ["Ga", 0.0, 0.5, 0.3734], ["Ga", 0.1667, 0.8333, 0.3734], ["Ga", 0.0, 0.0, 0.3734], ["Ga", 0.1667, 0.3333, 0.3734], ["Ga", 0.3333, 0.6667, 0.3734], ["Ga", 0.3333, 0.1667, 0.3734], ["Ga", 0.5, 0.5, 0.3734], ["Ga", 0.6667, 0.8333, 0.3734], ["Ga", 0.5, 0.0, 0.3734], ["Ga", 0.6667, 0.3333, 0.3734], ["Ga", 0.8333, 0.6667, 0.3734], ["Ga", 0.8333, 0.1667, 0.3734], ["N", 0.1667, 0.6667, 0.3599], ["N", 0.3333, 1.0, 0.3599], ["N", 0.1667, 0.1667, 0.3599], ["N", 0.3333, 0.5, 0.3599], ["N", 0.5, 0.8333, 0.3599], ["N", 0.5, 0.3333, 0.3599], ["N", 0.6667, 0.6667, 0.3599], ["N", 0.8333, 1.0, 0.3599], ["N", 0.6667, 0.1667, 0.3599], ["N", 0.8333, 0.5, 0.3599], ["N", 0.0, 0.8333, 0.3599], ["N", 1.0, 0.3333, 0.3599], ["H", 0.3333, 1.0, 0.3383], ["H", 0.1667, 0.1667, 0.3383], ["H", 0.3333, 0.5, 0.3383], ["H", 0.5, 0.8333, 0.3383], ["H", 0.6667, 0.6667, 0.3383], ["H", 0.6667, 0.1667, 0.3383], ["H", 0.8333, 0.5, 0.3383], ["H", 0.0, 0.8333, 0.3383], ["H", 1.0, 0.3333, 0.3383], ["Ga", 0.0064, 0.5064, 0.0002], ["Ga", 0.168, 0.8345, 0.9979], ["Ga", 0.0045, 0.0007, 0.0016], ["Ga", 0.1689, 0.3336, 0.0082], ["Ga", 0.3348, 0.669, 0.9977], ["Ga", 0.3408, 0.1705, 0.9996], ["Ga", 0.5012, 0.4993, 0.9995], ["Ga", 0.6663, 0.8339, 0.0006], ["Ga", 0.5086, 0.0086, 0.0003], ["Ga", 0.6734, 0.3377, 0.9998], ["Ga", 0.8342, 0.6713, 0.9997], ["Ga", 0.8338, 0.1657, 0.9987], ["N", 0.1721, 0.6701, 0.0135], ["N", 0.3376, 0.0035, 0.0134], ["N", 0.1727, 0.1685, 0.0144], ["N", 0.3362, 0.5034, 0.0129], ["N", 0.5004, 0.8352, 0.0131], ["N", 0.5055, 0.3365, 0.0134], ["N", 0.6649, 0.6661, 0.0138], ["N", 0.836, 0.0006, 0.0138], ["N", 0.6736, 0.173, 0.0141], ["N", 0.838, 0.5049, 0.0131], ["N", 0.0022, 0.8338, 0.0139], ["N", 0.0014, 0.3345, 0.0138], ["Ga", 0.1679, 0.668, 0.0543], ["Ga", 0.3336, 0.9998, 0.0543], ["Ga", 0.1676, 0.1648, 0.056], ["Ga", 0.3362, 0.5035, 0.0553], ["Ga", 0.4998, 0.8337, 0.0544], ["Ga", 0.501, 0.3335, 0.0546], ["Ga", 0.667, 0.6669, 0.0547], ["Ga", 0.8333, 0.0, 0.0547], ["Ga", 0.6672, 0.1674, 0.0549], ["Ga", 0.8336, 0.5008, 0.0545], ["Ga", 0.0005, 0.8324, 0.0547], ["Ga", 0.9976, 0.3333, 0.0555], ["N", 0.0, 0.5, 0.0684], ["N", 0.1667, 0.8333, 0.0684], ["N", 0.0, 0.0, 0.0684], ["N", 0.1667, 0.3333, 0.0684], ["N", 0.3333, 0.6667, 0.0684], ["N", 0.3333, 0.1667, 0.0684], ["N", 0.5, 0.5, 0.0684], ["N", 0.6667, 0.8333, 0.0684], ["N", 0.5, 0.0, 0.0684], ["N", 0.6667, 0.3333, 0.0684], ["N", 0.8333, 0.6667, 0.0684], ["N", 0.8333, 0.1667, 0.0684], ["Ga", 0.0, 0.5, 0.1098], ["Ga", 0.1667, 0.8333, 0.1098], ["Ga", 0.0, 0.0, 0.1098], ["Ga", 0.1667, 0.3333, 0.1098], ["Ga", 0.3333, 0.6667, 0.1098], ["Ga", 0.3333, 0.1667, 0.1098], ["Ga", 0.5, 0.5, 0.1098], ["Ga", 0.6667, 0.8333, 0.1098], ["Ga", 0.5, 0.0, 0.1098], ["Ga", 0.6667, 0.3333, 0.1098], ["Ga", 0.8333, 0.6667, 0.1098], ["Ga", 0.8333, 0.1667, 0.1098], ["N", 0.1667, 0.6667, 0.1233], ["N", 0.3333, 1.0, 0.1233], ["N", 0.1667, 0.1667, 0.1233], ["N", 0.3333, 0.5, 0.1233], ["N", 0.5, 0.8333, 0.1233], ["N", 0.5, 0.3333, 0.1233], ["N", 0.6667, 0.6667, 0.1233], ["N", 0.8333, 1.0, 0.1233], ["N", 0.6667, 0.1667, 0.1233], ["N", 0.8333, 0.5, 0.1233], ["N", 0.0, 0.8333, 0.1233], ["N", 1.0, 0.3333, 0.1233], ["Ga", 0.1667, 0.6667, 0.1647], ["Ga", 0.3333, 1.0, 0.1647], ["Ga", 0.1667, 0.1667, 0.1647], ["Ga", 0.3333, 0.5, 0.1647], ["Ga", 0.5, 0.8333, 0.1647], ["Ga", 0.5, 0.3333, 0.1647], ["Ga", 0.6667, 0.6667, 0.1647], ["Ga", 0.8333, 1.0, 0.1647], ["Ga", 0.6667, 0.1667, 0.1647], ["Ga", 0.8333, 0.5, 0.1647], ["Ga", 0.0, 0.8333, 0.1647], ["Ga", 1.0, 0.3333, 0.1647], ["N", 0.0, 0.5, 0.1782], ["N", 0.1667, 0.8333, 0.1782], ["N", 0.0, 0.0, 0.1782], ["N", 0.1667, 0.3333, 0.1782], ["N", 0.3333, 0.6667, 0.1782], ["N", 0.3333, 0.1667, 0.1782], ["N", 0.5, 0.5, 0.1782], ["N", 0.6667, 0.8333, 0.1782], ["N", 0.5, 0.0, 0.1782], ["N", 0.6667, 0.3333, 0.1782], ["N", 0.8333, 0.6667, 0.1782], ["N", 0.8333, 0.1667, 0.1782], ["Ga", 0.0, 0.5, 0.2195], ["Ga", 0.1667, 0.8333, 0.2195], ["Ga", 0.0, 0.0, 0.2195], ["Ga", 0.1667, 0.3333, 0.2195], ["Ga", 0.3333, 0.6667, 0.2195], ["Ga", 0.3333, 0.1667, 0.2195], ["Ga", 0.5, 0.5, 0.2195], ["Ga", 0.6667, 0.8333, 0.2195], ["Ga", 0.5, 0.0, 0.2195], ["Ga", 0.6667, 0.3333, 0.2195], ["Ga", 0.8333, 0.6667, 0.2195], ["Ga", 0.8333, 0.1667, 0.2195], ["N", 0.1667, 0.6667, 0.2331], ["N", 0.3333, 1.0, 0.2331], ["N", 0.1667, 0.1667, 0.2331], ["N", 0.3333, 0.5, 0.2331], ["N", 0.5, 0.8333, 0.2331], ["N", 0.5, 0.3333, 0.2331], ["N", 0.6667, 0.6667, 0.2331], ["N", 0.8333, 1.0, 0.2331], ["N", 0.6667, 0.1667, 0.2331], ["N", 0.8333, 0.5, 0.2331], ["N", 0.0, 0.8333, 0.2331], ["N", 1.0, 0.3333, 0.2331], ["H", 0.3333, 1.0, 0.2546], ["H", 0.1667, 0.1667, 0.2546], ["H", 0.3333, 0.5, 0.2546], ["H", 0.5, 0.8333, 0.2546], ["H", 0.6667, 0.6667, 0.2546], ["H", 0.6667, 0.1667, 0.2546], ["H", 0.8333, 0.5, 0.2546], ["H", 0.0, 0.8333, 0.2546], ["H", 1.0, 0.3333, 0.2546], ["O", 0.5793, 0.7009, 0.9018], ["Sc", 0.8226, 0.0128, 0.6501], ["Sc", 0.0104, 0.9442, 0.8827], ["Sc", 0.7203, 0.6376, 0.8778], ["Sc", 0.3247, 0.4685, 0.7942], ["O", 0.1024, 0.0064, 0.6981], ["O", 0.7502, 0.3801, 0.8064], ["O", 0.7335, 0.8151, 0.8509], ["Sc", 0.9821, 0.0996, 0.7177], ["O", 0.8077, 0.6911, 0.734], ["O", 0.17, 0.3374, 0.6334], ["Sc", 0.5923, 0.2709, 0.7109], ["O", 0.6601, 0.5121, 0.9144], ["O", 0.0247, 0.0202, 0.9629], ["Sc", 0.6808, 0.8948, 0.8832], ["La", 0.2493, 0.1712, 0.7609], ["Sc", 0.0194, 0.378, 0.8806], ["N", 0.1177, 0.734, 0.6317], ["O", 0.9515, 0.1565, 0.6798], ["Sc", 0.6267, 0.6763, 0.8199], ["O", 0.1466, 0.3741, 0.9113], ["O", 0.1279, 0.9756, 0.7946], ["O", 0.6748, 0.339, 0.9601], ["O", 0.9328, 0.248, 0.8469], ["N", 0.8707, 0.342, 0.9117], ["Sc", 0.9334, 0.6154, 0.7199], ["O", 0.3656, 0.8442, 0.6849], ["O", 0.3444, 0.6772, 0.9584], ["O", 0.3777, 0.0781, 0.7312], ["O", 0.9132, 0.2253, 0.7434], ["N", 0.0185, 0.5816, 0.6336], ["Sc", 0.1062, 0.4147, 0.7327], ["O", 0.9688, 0.4969, 0.7494], ["Sc", 0.8208, 0.3103, 0.7688], ["O", 0.6366, 0.7923, 0.7814], ["N", 0.2535, 0.5592, 0.7641], ["O", 0.0978, 0.4853, 0.6934], ["O", 0.8243, 0.1675, 0.6302], ["Sc", 0.6448, 0.657, 0.941], ["Sc", 0.561, 0.965, 0.7028], ["Sc", 0.6877, 0.1899, 0.9357], ["O", 0.3511, 0.839, 0.7826], ["Sc", 0.1896, 0.6597, 0.6654], ["La", 0.3287, 0.6004, 0.9087], ["La", 0.8936, 0.5651, 0.929], ["N", 0.0965, 0.7935, 0.7441], ["N", 0.8401, 0.1644, 0.9593], ["O", 0.4659, 0.1798, 0.8477], ["Sc", 0.6933, 0.7583, 0.7045], ["O", 0.3452, 0.1884, 0.9607], ["N", 0.6655, 0.5299, 0.8408], ["Sc", 0.5157, 0.3321, 0.9377], ["Sc", 0.2647, 0.0436, 0.8275], ["O", 0.3334, 0.6641, 0.6336], ["O", 0.5934, 0.0145, 0.8725], ["Sc", 0.498, 0.8356, 0.6459], ["N", 0.6253, 0.1512, 0.685], ["N", 0.2016, 0.9854, 0.9005], ["O", 0.3261, 0.1467, 0.6337], ["O", 0.7516, 0.6778, 0.6732], ["Sc", 0.85, 0.9934, 0.9455], ["Sc", 0.4177, 0.0483, 0.8834], ["La", 0.987, 0.104, 0.8167], ["Sc", 0.1532, 0.7811, 0.8859], ["N", 0.1787, 0.845, 0.9587], ["O", 0.8117, 0.6953, 0.794], ["O", 0.4952, 0.3227, 0.6788], ["O", 0.4953, 0.4914, 0.9603], ["O", 0.6683, 0.8518, 0.6271], ["N", 0.5021, 0.4636, 0.7857], ["Sc", 0.8564, 0.582, 0.8208], ["Sc", 0.1433, 0.6716, 0.7697], ["O", 0.7825, 0.946, 0.7219], ["O", 0.5262, 0.188, 0.9135], ["O", 0.175, 0.2755, 0.7252], ["O", 0.9599, 0.0179, 0.7637], ["O", 0.1071, 0.0548, 0.8479], ["Sc", 0.6717, 0.4801, 0.6616], ["Sc", 0.762, 0.0014, 0.7612], ["O", 0.3527, 0.834, 0.9052], ["O", 0.6762, 0.8308, 0.9617], ["O", 0.4182, 0.6146, 0.8247], ["O", 0.7754, 0.4472, 0.6946], ["La", 0.2676, 0.7015, 0.831], ["N", 0.1562, 0.591, 0.8752], ["Sc", 0.4677, 0.0484, 0.7653], ["O", 0.6367, 0.874, 0.6778], ["La", 0.2121, 0.2272, 0.6655], ["O", 0.7628, 0.1251, 0.7942], ["O", 0.5608, 0.9481, 0.7456], ["O", 0.4118, 0.1513, 0.7933], ["La", 0.978, 0.8049, 0.6533], ["O", 0.0551, 0.6387, 0.8079], ["Sc", 0.6472, 0.6242, 0.7613], ["Sc", 0.3596, 0.8593, 0.9462], ["Sc", 0.5074, 0.1613, 0.6509], ["O", 0.6414, 0.2411, 0.7511], ["O", 0.6693, 0.3329, 0.6332], ["Sc", 0.9726, 0.8405, 0.7689], ["O", 0.0701, 0.7274, 0.6888], ["N", 0.9353, 0.7208, 0.8834], ["O", 0.2711, 0.8932, 0.851], ["O", 0.1898, 0.2692, 0.7989], ["La", 0.7049, 0.1829, 0.8392], ["Sc", 0.0021, 0.3374, 0.9414], ["Sc", 0.1841, 0.0157, 0.9422], ["O", 0.5369, 0.6629, 0.7316], ["La", 0.8921, 0.3379, 0.6657], ["O", 0.4925, 0.9978, 0.6294], ["Sc", 0.5491, 0.3497, 0.8147], ["Sc", 0.4527, 0.7462, 0.7607], ["N", 0.8632, 0.9773, 0.9039], ["Sc", 0.2072, 0.906, 0.7103], ["O", 0.0168, 0.4996, 0.9619], ["O", 0.5297, 0.0241, 0.9615], ["O", 0.9874, 0.0054, 0.6328], ["O", 0.8144, 0.6703, 0.9612]]}, "definitions": "The barrier for holes is the channel's valence edge less the insulator's, and that for electrons is the insulator's conduction edge less the channel's. By our own rule, the glass's valence edge passes over one filled level for every 20 anions, which in oxides usually puts it 0.2 to 0.7 eV under the highest, and with nitrogen can put it further. Its conduction edge passes over up to as many empty levels that are spread over fewer than ten atoms.", "run_times": ["r²SCAN and HSE06 on the channel's crystal (4 atoms): 11 s on 16 vCPUs (Intel Xeon).", "melt, quench and vibrations of the glass with PET-MAD, 6 runs (104 atoms): 1,725 to 2,470 s each on 4 vCPUs (AMD EPYC).", "r²SCAN relaxation of the glass in the DFT code, 6 runs (104 atoms): 177 to 760 s each on 16 vCPUs (Intel Xeon).", "levels of the glass in the DFT code, once with HSE06 and twice with dielectric-dependent PBE0, 6 runs (104 atoms): 423 to 612 s each on 16 vCPUs (Intel Xeon).", "melt and quench of the insulator on the channel with PET-MAD, 10 runs (285 atoms): 744 to 4,733 s each on 16 vCPUs (AMD EPYC, Intel Xeon).", "r²SCAN relaxation of the stack in the DFT code, 10 runs (375 atoms): 665 to 1,162 s each on 16 vCPUs (Intel Xeon)."]}